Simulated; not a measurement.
{"formula": "LaY2Sn7", "space_group": "Cmmm", "property": "optical response and colour of a metal", "method": {"name": "r²SCAN", "program": "dft", "known_error": "In our tests on 21 metals, its reflectance near 633 nm missed the measured one by 4 percentage points in the median, but by 19 to 28 in copper, TiN and AuAl₂, and in an earlier test by 38 in VN."}, "notes": ["The spectrum is that of independent particles, without local fields or spin–orbit coupling. The free electrons' damping isn't calculated, but taken as 0.1 eV. The transitions between bands are smeared by 0.1 eV, and their lifetimes, which would smooth peaks and dips, are left out.", "A reflectance is a flat surface's at normal incidence, and the colour is that of its mirror reflection in daylight. They and ε are means over polarisations. The film is free-standing and has that mean ε, and the sunlight is AM1.5G. The sphere is far smaller than the wavelength, and a value for a range is a mean over photon energy.", "r²SCAN misplaces the f levels of La, so the transitions from or to them are unreliable.", "The lowest plasmon is taken as the first energy at which ε₁ rises through zero with an ε₂ under 2, or under 5 if that zero is sharp. The strongest peak of energy loss can lie far higher. Over 8 eV ε₁ often grazes zero, so the plasmon can be many eV wide, and another zero could have counted. Its energy hasn't been tested against measurement."], "structure": {"cell": {"a": 4.441, "b": 26.867, "c": 4.51}, "sites": [["La", "2a", 0, 0, 0], ["Y", "4j", 0, 0.3104, 0.5], ["Sn", "2c", 0.5, 0, 0.5], ["Sn", "4i", 0, 0.2127, 0], ["Sn", "4i", 0, 0.4007, 0], ["Sn", "4j", 0, 0.0985, 0.5]], "relaxed_in": "r²SCAN", "starting_structure": "a calculated one from the Open Quantum Materials Database"}, "values": {"unscreened_plasma_energy_of_free_electrons_eV": 4.29, "least_unscreened_plasma_energy_over_polarisations_eV": 3.18, "polarisation_of_plasmon_and_onset": "along a", "lowest_plasmon_eV": 13.83, "interband_onset_eV": null, "reflectance_percent": {"450 nm": 65, "550 nm": 66, "633 nm": 66, "650 nm": 67}, "permittivity_at_633_nm": {"ε1": -10, "ε2": 25}, "interband_ε2": {"0.5 eV": 96, "0.75 eV": 65, "1 eV": 51, "1.25 eV": 43, "1.5 eV": 35, "2 eV": 24, "3 eV": 12, "5 eV": 6.7}, "plasmonic_quality_−ε1/ε2_at_633_nm": 0.42, "colour_CIELAB": {"L*": 85, "a*": -1, "b*": 1, "C*": 1}, "sunlight_absorbed_by_an_opaque_piece_percent": 31, "daylight_through_a_10_nm_film_percent": 18, "width_of_hyperbolic_range_eV": 0.0, "absorption_of_a_small_sphere_in_water_um2_per_um3": {"400 to 700 nm": 14, "700 to 1350 nm": 3.4}, "mean_interband_ε2_from_800_to_2500_nm": 55}, "ground_state": {"method": "r²SCAN", "program": "dft", "energy_above_hull_meV_per_atom": 33, "magnetic_order": "none"}, "notes_on_the_results": {"notes": ["The free electrons' plasma energy is 4.29 eV (5.0 along a, 3.2 along b and 4.5 along c). The plasmon is given for light polarised along a, where the crystal conducts best. With the transitions between bands, the lowest plasmon lies at 13.83 eV, where that polarisation's ε₁ rises through zero and ε₂, with the free electrons' part, is 0.18.", "For light polarised along a, the ε₂ of the transitions between bands is already over 1 at 0.3 eV, the lowest energy that is looked at, so no onset is given. A clear window, in which it stays under 1 just above the plasmon, is looked for only where the plasmon lies under 5 eV.", "The absorption of a small sphere of it in water has no strong, clear peak between 0.5 and 5 eV, but rises to 78 μm² per μm³ by 5 eV. The sphere's plasmon needs ε₁ near −3.5 and a small ε₂.", "From 0.92 eV to 1.19 eV, ε₁ is negative for one polarisation and positive for another. But to count as hyperbolic it has to be larger in size than ε₂ in both, and no such range is 0.05 eV wide. Within that stretch it comes nearest at 1.04 eV, where ε is −24 + 52i along a, 6.6 + 50i along b and −23 + 52i along c."]}, "run_times": {"this_property": ["r²SCAN single point with independent-particle optics (10 atoms, 240 k-points, 162 bands, k·p interpolation between the k-points): 3.5 min on 4 vCPUs (AMD EPYC)."]}}